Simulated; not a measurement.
{"subject": "A step of wet etching: the Hf–O bond of HfF₃–OSi(OH)₃, attacked in water by HF₂⁻, with 3 further water molecules", "context": "The cluster is a free molecule that stands for one site of a silicate of Hf, with no lattice to hold it. A metal starts with at most four neighbours here, fewer than it has in many solids, and so may react far more easily than its film. Its levels include its uptake of water, which is taken to be fast, so they aren't like for like with a nonmetal's. It can take up only the case's own few waters, which it shares with any second metal, so it may still have too few. The etchant is met in buffered and dilute HF. Clusters and etchants are crossed systematically, so this needn't be a workable etch, and one step's rate isn't a film's etch rate.", "cluster_smiles": "O[Si](O)(O)[O:2][Hf:1]([F])([F])[F]", "etchant_smiles": "[F-:3].F", "numbered_atoms": "1 is the centre, 2 leaves it, and 3 or an atom like it attacks. Protons on N, O, S and halogens are free to move, so the names are of the starting forms.", "total_charge": -1, "method": {"search": "A learned potential (OrbMol-v2), with a correction for the solvent that we fitted to DFT, searched at random for the complexes, intermediates and saddles, with protons passing directly or by way of the other molecules. It kept only paths on which the named etchant breaks the named bond, though a water may bind the centre too, and which leave the cluster's other bonds whole. So an attack by another of the molecules, on another bond or on a capping group may be faster. It also left out structures with a further bridge to a metal, which can be much lower. Most of that search ran on a quicker network that we taught to copy the potential, which then refined the lowest. A second search tried more of the waters on each metal, and other ways of sharing them and their protons, at the minima and saddles of the likelier paths, and a third did so again at those that then seemed to decide the barrier. DFT converged those that seemed clearly lower, and ωB97M-V chose among them. B3LYP-D4 binds each of a metal's ligands about 10 kJ/mol more weakly than ωB97M-V. That, and its liking for H₃O⁺, were then allowed for in choosing those forms, the paths and the side wells. All structures are closed shells, so no path by way of radicals, or of the solid's own electrons and holes, was searched.", "structures_and_vibrations": "B3LYP-D4 in PySCF, in a C-PCM continuum of water with SMD's radii (but at least 2 Å for metals), then converged the lowest candidates, followed each saddle downhill to both its ends by relaxations in short steps, and gave the vibrations, by differences of its forces. Its basis is def2-SVP on H to F, and def2-TZVP on heavier atoms without the main groups' f functions, with diffuse functions on N, chalcogens and halogens. Every structure, vibration and energy here is from DFT or beyond. ", "energies": "Final energies are single points by PySCF, in the def2-TZVPD basis with density fitting, in SMD's continuum of water at 25 °C, with SMD18's radii for Br and I and at least 2 Å for each metal. Elements past Kr have def2's scalar-relativistic core potentials, and there is no other relativity, no spin–orbit coupling and no counterpoise correction. The second continuum is C-PCM, with 1.2 times the van der Waals radii (1.32 Å for H, and at least 2.4 Å for metals) and no surface tensions. The values in a vacuum are on the same structures. There most ions with two or more negative charges don't bind their last electrons, which only the basis holds in. CCSD(T) is a composite estimate of its basis limit in a vacuum, with ωB97M-V's solvation energy added: Hartree–Fock in quadruple zeta, MP2's correlation extrapolated from triple and quadruple zeta (both by PySCF), and Psi4's DLPNO-CCSD(T) less its local MP2 in triple zeta, with its normal cut-offs, but for a tight one on pairs and looser ones on triples. The bases are jun-cc-pV(n+d)Z for H, B to F and Al to Cl, cc-pwCVnZ for the d block, and aug-cc-pwCVnZ less its highest diffuse shell for the heavier p block, with core potentials from Cu on. The d block's outer cores and the heavier p block's d shells are correlated, and other cores are frozen. On 14 small reactions of ours, the local approximation was 0.014 eV (0.6% of their mean size) from canonical CCSD(T) on average, and at most 0.04 eV (3%), and bound every complex a little too weakly.", "charges_and_bond_orders": "Charges, Wiberg's bond orders (both in intrinsic atomic orbitals) and frontier levels are ωB97M-V's in SMD. Atoms are numbered by their lines in that point's own structure, and angles are in degrees.", "free_energies": "A free energy adds to each method's energy the zero-point and thermal terms of a rigid rotor and harmonic oscillator, with Grimme's free-rotor entropy for soft modes, at 1 mol/L. Each state is the lowest arrangement that was found for it, with no symmetry number or entropy of conformers, so values are for one bond. Changes of conformer and of hydrogen bonds, the moves of protons away from an intermediate's centre or within the reactants' and products' complexes, and a metal's uptake of water are all taken to be fast.", "barriers_and_rates": "The barrier is the largest rise in free energy along the path, from the separate reactants, their complex, or any intermediate that is reached before that rise's top. B3LYP-D4, with estimated thermal terms, judges which minima off the path are so reached. But where such a minimum seemed deep enough to raise the barrier, and its way in lay within about 30 kJ/mol of that top, ωB97M-V at 25 °C settles it for all methods. Every method's barrier is along the path that is lowest by ωB97M-V, which needn't be its own lowest. Rates are Eyring's, with no tunnelling or recrossing. The continuum is that of pure water at 25 °C at every temperature, which is a rough stand-in for a hot or concentrated bath, and its own entropy is counted in the energy. Bringing molecules together costs a gas's entropy here, so a barrier from the separate reactants probably grows too fast with temperature, by roughly 15 kJ/mol in 100 K, and these rates give no reliable activation energy."}, "known_errors": "These calculations missed their check against measurements, in every method. On 31 measured rates of molecules in water, ωB97M-V's barriers are 13 kJ/mol (17%) off on average, which is over a hundredfold in rate. It orders 49 of 53 clearly different pairs of molecules' rates rightly, but its differences are about as far off as the measured ones are large. Against 19 etch rates of Si, Ge and their compounds, each taken as one site's barrier, it's 27 kJ/mol (30%) off, and orders only 16 of 21 clear pairs rightly, so it doesn't predict selectivities. Its 22 activation energies are 30 kJ/mol (51%) too low on average. No molecule tested an oxidation, fluoride's attack on Si, or any bond of Si or Ge but Si–O, and nothing tested HfO₂, ZrO₂, a low-k film or any III–V compound but AlN. For metals, ωB97M-V's barriers are 15 kJ/mol (29%) too low on average for eight exchanges on dissolved Al and Ga. Against nine etch rates of metals' oxides they are 44 (54%) too low, and order only 8 of 14 clear pairs rightly. In our own tests, three new searches in place of the one, with an earlier and less thorough way of following them up, moved 102 barriers by 4 kJ/mol (6%) on average, 13 of them by over 10, and by at most 26. Converging and vibrating the structures again in a triple-zeta basis on every atom moved 21 smaller cases' barriers by 1.2 kJ/mol (1.4%) on average, and by at most 4. The forces leave out the grid's response. Adding it, on a finer grid, moved 34 structures' free energies by 0.3 kJ/mol on average (0.4% of a typical barrier), and by at most 3.", "separate_reactants": {"about": "The zero of every level is the cluster alone at 1 mol/L, and the etchant together with its waters at 1 mol/L, each in the continuum. Its metal has taken up no more water there, so the other levels include any that it then binds. The etchant's waters are arranged as in a further search, for forms with fewer hydrogen bonds, whose softer vibrations lower the free energy. ", "cluster": {"centre": "Hf6", "centre's_charge": 2.11, "centre's_neighbours": [{"atoms": "Hf6–O5", "group": "O(Si), which leaves", "length_ang": 1.948, "bond_order": 0.89, "charge": -0.94, "hydrogen_bonds_accepted": 0}, {"atoms": "Hf6–F7", "group": "F", "length_ang": 1.946, "bond_order": 0.76, "charge": -0.55, "hydrogen_bonds_accepted": 0, "angle_from_the_leaving_atom": 109}, {"atoms": "Hf6–F8", "group": "F", "length_ang": 1.944, "bond_order": 0.76, "charge": -0.55, "hydrogen_bonds_accepted": 0, "angle_from_the_leaving_atom": 108}, {"atoms": "Hf6–F9", "group": "F", "length_ang": 1.947, "bond_order": 0.75, "charge": -0.55, "hydrogen_bonds_accepted": 0, "angle_from_the_leaving_atom": 109}], "highest_filled_eV": -11.519, "lowest_empty_eV": 0.431}, "etchant_with_its_waters": {"molecules": "HF₂⁻ + 3 H₂O", "highest_filled_eV": -11.33, "imaginary_modes_counted_as_real_per_cm": ["52i"]}}, "mechanism": "binding first: the metal takes a new group, beside its waters or in place of one, and the bond breaks afterwards", "lowest_path_found": [{"point": "the reactants' complex", "molecules": "HfSiH₇O₆F₃ + HF₂⁻ + H₂O", "free_energy_at_25_C_kJ_per_mol": {"ωB97M-V": -91.2, "PBE0-D3(BJ)": -81.8, "r²SCAN-D4": -97.0, "LC-ωPBE-D3(BJ)": -83.2, "ωB97M-V in C-PCM": -140.8}, "energy_without_thermal_terms_by_ωB97M-V_kJ_per_mol": -177.1, "centre": "Hf6", "centre's_charge": 1.85, "centre's_neighbours": [{"atoms": "Hf6–O5", "group": "O(Si), which leaves", "length_ang": 2.021, "bond_order": 0.73, "charge": -0.97, "hydrogen_bonds_accepted": 0}, {"atoms": "Hf6–F7", "group": "F", "length_ang": 1.986, "bond_order": 0.69, "charge": -0.58, "hydrogen_bonds_accepted": 0, "angle_from_the_leaving_atom": 98}, {"atoms": "Hf6–F8", "group": "F", "length_ang": 2.01, "bond_order": 0.63, "charge": -0.6, "hydrogen_bonds_accepted": 0, "angle_from_the_leaving_atom": 164}, {"atoms": "Hf6–F9", "group": "F", "length_ang": 1.989, "bond_order": 0.68, "charge": -0.58, "hydrogen_bonds_accepted": 0, "angle_from_the_leaving_atom": 97}, {"atoms": "Hf6–O12", "group": "OH₂", "length_ang": 2.246, "bond_order": 0.37, "charge": -0.72, "hydrogen_bonds_accepted": 0, "angle_from_the_leaving_atom": 86}, {"atoms": "Hf6–O13", "group": "OH₂", "length_ang": 2.236, "bond_order": 0.38, "charge": -0.72, "hydrogen_bonds_accepted": 0, "angle_from_the_leaving_atom": 86}]}, {"point": "saddle 1", "what": "Between the two ends of its descents, Hf6–F10 forms.", "unstable_mode_per_cm": "116i", "that_mode_mostly_changes": ["Hf6–F10"], "free_energy_at_25_C_kJ_per_mol": {"ωB97M-V": -53.5, "PBE0-D3(BJ)": -38.9, "r²SCAN-D4": -58.7, "LC-ωPBE-D3(BJ)": -41.7, "ωB97M-V in C-PCM": -103.9}, "energy_without_thermal_terms_by_ωB97M-V_kJ_per_mol": -142.1, "centre": "Hf6", "centre's_charge": 1.85, "centre's_neighbours": [{"atoms": "Hf6–O5", "group": "O(Si), which leaves", "length_ang": 2.027, "bond_order": 0.7, "charge": -0.98, "hydrogen_bonds_accepted": 0}, {"atoms": "Hf6–F7", "group": "F", "length_ang": 1.985, "bond_order": 0.69, "charge": -0.57, "hydrogen_bonds_accepted": 0, "angle_from_the_leaving_atom": 99}, {"atoms": "Hf6–F8", "group": "F", "length_ang": 2.01, "bond_order": 0.63, "charge": -0.6, "hydrogen_bonds_accepted": 0, "angle_from_the_leaving_atom": 166}, {"atoms": "Hf6–F9", "group": "F", "length_ang": 1.987, "bond_order": 0.69, "charge": -0.58, "hydrogen_bonds_accepted": 0, "angle_from_the_leaving_atom": 93}, {"atoms": "Hf6–F10", "group": "F", "length_ang": 2.915, "bond_order": 0.1, "charge": -0.62, "hydrogen_bonds_accepted": 2, "angle_from_the_leaving_atom": 81}, {"atoms": "Hf6–O12", "group": "OH₂", "length_ang": 2.306, "bond_order": 0.33, "charge": -0.71, "hydrogen_bonds_accepted": 0, "angle_from_the_leaving_atom": 88}, {"atoms": "Hf6–O13", "group": "OH₂", "length_ang": 2.283, "bond_order": 0.34, "charge": -0.73, "hydrogen_bonds_accepted": 0, "angle_from_the_leaving_atom": 87}]}, {"point": "intermediate 1", "what": "an intermediate with the bond whole, and a new group other than water on the metal", "molecules": "HfSiH₅O₅F₄⁻ + HF + 2 H₂O", "free_energy_at_25_C_kJ_per_mol": {"ωB97M-V": -108.2, "PBE0-D3(BJ)": -98.7, "r²SCAN-D4": -114.8, "LC-ωPBE-D3(BJ)": -100.2, "ωB97M-V in C-PCM": -160.5}, "energy_without_thermal_terms_by_ωB97M-V_kJ_per_mol": -196.4, "centre": "Hf6", "centre's_charge": 1.84, "centre's_neighbours": [{"atoms": "Hf6–O5", "group": "O(Si), which leaves", "length_ang": 2.041, "bond_order": 0.68, "charge": -0.98, "hydrogen_bonds_accepted": 0}, {"atoms": "Hf6–F7", "group": "F", "length_ang": 2.019, "bond_order": 0.62, "charge": -0.61, "hydrogen_bonds_accepted": 0, "angle_from_the_leaving_atom": 166}, {"atoms": "Hf6–F8", "group": "F", "length_ang": 2.011, "bond_order": 0.63, "charge": -0.61, "hydrogen_bonds_accepted": 0, "angle_from_the_leaving_atom": 92}, {"atoms": "Hf6–F9", "group": "F", "length_ang": 1.992, "bond_order": 0.68, "charge": -0.59, "hydrogen_bonds_accepted": 0, "angle_from_the_leaving_atom": 98}, {"atoms": "Hf6–F10", "group": "F", "length_ang": 2.059, "bond_order": 0.53, "charge": -0.6, "hydrogen_bonds_accepted": 1, "angle_from_the_leaving_atom": 90}, {"atoms": "Hf6–O12", "group": "OH₂", "length_ang": 2.264, "bond_order": 0.36, "charge": -0.72, "hydrogen_bonds_accepted": 0, "angle_from_the_leaving_atom": 85}]}, {"point": "saddle 2", "what": "Between the two ends of its descents, Hf6–F10 forms and H22 moves from F10 to O13.", "unstable_mode_per_cm": "103i", "that_mode_mostly_changes": ["Hf6–F10"], "free_energy_at_25_C_kJ_per_mol": {"ωB97M-V": -71.2, "PBE0-D3(BJ)": -51.3, "r²SCAN-D4": -74.5, "LC-ωPBE-D3(BJ)": -55.6, "ωB97M-V in C-PCM": -120.1}, "energy_without_thermal_terms_by_ωB97M-V_kJ_per_mol": -163.1, "centre": "Hf6", "centre's_charge": 1.84, "centre's_neighbours": [{"atoms": "Hf6–O5", "group": "O(Si), which leaves", "length_ang": 2.048, "bond_order": 0.67, "charge": -0.99, "hydrogen_bonds_accepted": 0}, {"atoms": "Hf6–F7", "group": "F", "length_ang": 1.996, "bond_order": 0.67, "charge": -0.59, "hydrogen_bonds_accepted": 0, "angle_from_the_leaving_atom": 98}, {"atoms": "Hf6–F8", "group": "F", "length_ang": 2.057, "bond_order": 0.52, "charge": -0.6, "hydrogen_bonds_accepted": 1, "angle_from_the_leaving_atom": 93}, {"atoms": "Hf6–F9", "group": "F", "length_ang": 2.012, "bond_order": 0.63, "charge": -0.61, "hydrogen_bonds_accepted": 0, "angle_from_the_leaving_atom": 91}, {"atoms": "Hf6–F10", "group": "FH", "length_ang": 2.745, "bond_order": 0.12, "charge": -0.54, "hydrogen_bonds_accepted": 0, "angle_from_the_leaving_atom": 76}, {"atoms": "Hf6–F11", "group": "F", "length_ang": 2.027, "bond_order": 0.61, "charge": -0.62, "hydrogen_bonds_accepted": 0, "angle_from_the_leaving_atom": 173}, {"atoms": "Hf6–O12", "group": "OH₂", "length_ang": 2.353, "bond_order": 0.29, "charge": -0.7, "hydrogen_bonds_accepted": 0, "angle_from_the_leaving_atom": 86}], "other_changing_bonds": [{"atoms": "F10–H22", "length_ang": 1.023, "bond_order": 0.54}, {"atoms": "O13–H22", "length_ang": 1.398, "bond_order": 0.27}]}, {"point": "intermediate 2", "what": "an intermediate with the bond whole, and a new group other than water on the metal", "molecules": "HfSiH₃O₄F₅²⁻ + H₃O⁺ + 2 H₂O", "free_energy_at_25_C_kJ_per_mol": {"ωB97M-V": -115.3, "PBE0-D3(BJ)": -105.4, "r²SCAN-D4": -123.3, "LC-ωPBE-D3(BJ)": -106.9, "ωB97M-V in C-PCM": -164.2}, "energy_without_thermal_terms_by_ωB97M-V_kJ_per_mol": -212.4, "centre": "Hf6", "centre's_charge": 1.83, "centre's_neighbours": [{"atoms": "Hf6–O5", "group": "O(Si), which leaves", "length_ang": 2.062, "bond_order": 0.64, "charge": -1.0, "hydrogen_bonds_accepted": 0}, {"atoms": "Hf6–F7", "group": "F", "length_ang": 2.017, "bond_order": 0.62, "charge": -0.62, "hydrogen_bonds_accepted": 0, "angle_from_the_leaving_atom": 92}, {"atoms": "Hf6–F8", "group": "F", "length_ang": 2.01, "bond_order": 0.63, "charge": -0.61, "hydrogen_bonds_accepted": 0, "angle_from_the_leaving_atom": 93}, {"atoms": "Hf6–F9", "group": "F", "length_ang": 2.027, "bond_order": 0.6, "charge": -0.62, "hydrogen_bonds_accepted": 0, "angle_from_the_leaving_atom": 176}, {"atoms": "Hf6–F10", "group": "F", "length_ang": 2.086, "bond_order": 0.49, "charge": -0.59, "hydrogen_bonds_accepted": 1, "angle_from_the_leaving_atom": 89}, {"atoms": "Hf6–F11", "group": "F", "length_ang": 2.062, "bond_order": 0.53, "charge": -0.6, "hydrogen_bonds_accepted": 1, "angle_from_the_leaving_atom": 90}]}, {"point": "saddle 3", "what": "Between the two ends of its descents, H20 moves from O14 to O5.", "unstable_mode_per_cm": "416i", "that_mode_mostly_changes": ["O14–H20", "O5–H20"], "free_energy_at_25_C_kJ_per_mol": {"ωB97M-V": -132.7, "PBE0-D3(BJ)": -120.5, "r²SCAN-D4": -142.1, "LC-ωPBE-D3(BJ)": -123.3, "ωB97M-V in C-PCM": -180.5}, "energy_without_thermal_terms_by_ωB97M-V_kJ_per_mol": -211.0, "note": "By ωB97M-V, with the thermal terms, it lies under a neighbouring minimum, and so is no barrier from that side.", "centre": "Hf6", "centre's_charge": 1.88, "centre's_neighbours": [{"atoms": "Hf6–O5", "group": "OH(Si), which leaves", "length_ang": 2.244, "bond_order": 0.38, "charge": -0.92, "hydrogen_bonds_accepted": 0}, {"atoms": "Hf6–F7", "group": "F", "length_ang": 2.024, "bond_order": 0.59, "charge": -0.58, "hydrogen_bonds_accepted": 1, "angle_from_the_leaving_atom": 89}, {"atoms": "Hf6–F8", "group": "F", "length_ang": 2.032, "bond_order": 0.58, "charge": -0.6, "hydrogen_bonds_accepted": 1, "angle_from_the_leaving_atom": 83}, {"atoms": "Hf6–F9", "group": "F", "length_ang": 2.028, "bond_order": 0.59, "charge": -0.6, "hydrogen_bonds_accepted": 1, "angle_from_the_leaving_atom": 82}, {"atoms": "Hf6–F10", "group": "F", "length_ang": 2.023, "bond_order": 0.59, "charge": -0.58, "hydrogen_bonds_accepted": 1, "angle_from_the_leaving_atom": 89}, {"atoms": "Hf6–F11", "group": "F", "length_ang": 1.983, "bond_order": 0.7, "charge": -0.57, "hydrogen_bonds_accepted": 0, "angle_from_the_leaving_atom": 174}], "other_changing_bonds": [{"atoms": "O5–H20", "length_ang": 1.161, "bond_order": 0.45}, {"atoms": "O14–H20", "length_ang": 1.262, "bond_order": 0.37}], "other_imaginary_modes_counted_as_real_per_cm": ["3i"]}, {"point": "intermediate 3", "what": "an intermediate with the bond whole, and a new group other than water on the metal", "molecules": "HfSiH₄O₄F₅⁻ + 3 H₂O", "free_energy_at_25_C_kJ_per_mol": {"ωB97M-V": -124.8, "PBE0-D3(BJ)": -111.9, "r²SCAN-D4": -131.4, "LC-ωPBE-D3(BJ)": -114.5, "ωB97M-V in C-PCM": -175.6}, "energy_without_thermal_terms_by_ωB97M-V_kJ_per_mol": -216.7, "centre": "Hf6", "centre's_charge": 1.89, "centre's_neighbours": [{"atoms": "Hf6–O5", "group": "OH(Si), which leaves", "length_ang": 2.291, "bond_order": 0.33, "charge": -0.88, "hydrogen_bonds_accepted": 0}, {"atoms": "Hf6–F7", "group": "F", "length_ang": 1.976, "bond_order": 0.71, "charge": -0.57, "hydrogen_bonds_accepted": 0, "angle_from_the_leaving_atom": 177}, {"atoms": "Hf6–F8", "group": "F", "length_ang": 2.04, "bond_order": 0.56, "charge": -0.59, "hydrogen_bonds_accepted": 1, "angle_from_the_leaving_atom": 85}, {"atoms": "Hf6–F9", "group": "F", "length_ang": 2.035, "bond_order": 0.57, "charge": -0.59, "hydrogen_bonds_accepted": 1, "angle_from_the_leaving_atom": 83}, {"atoms": "Hf6–F10", "group": "F", "length_ang": 2.009, "bond_order": 0.62, "charge": -0.59, "hydrogen_bonds_accepted": 1, "angle_from_the_leaving_atom": 85}, {"atoms": "Hf6–F11", "group": "F", "length_ang": 2.0, "bond_order": 0.64, "charge": -0.6, "hydrogen_bonds_accepted": 0, "angle_from_the_leaving_atom": 87}]}, {"point": "saddle 4", "what": "Between the two ends of its descents, Hf6–O5 breaks.", "unstable_mode_per_cm": "92i", "that_mode_mostly_changes": ["O5–Hf6"], "free_energy_at_25_C_kJ_per_mol": {"ωB97M-V": -104.3, "PBE0-D3(BJ)": -81.8, "r²SCAN-D4": -107.0, "LC-ωPBE-D3(BJ)": -88.3, "ωB97M-V in C-PCM": -150.1}, "energy_without_thermal_terms_by_ωB97M-V_kJ_per_mol": -195.8, "centre": "Hf6", "centre's_charge": 1.88, "centre's_neighbours": [{"atoms": "Hf6–O5", "group": "OH(Si), which leaves", "length_ang": 2.803, "bond_order": 0.14, "charge": -0.87, "hydrogen_bonds_accepted": 0}, {"atoms": "Hf6–F7", "group": "F", "length_ang": 1.996, "bond_order": 0.66, "charge": -0.59, "hydrogen_bonds_accepted": 0, "angle_from_the_leaving_atom": 149}, {"atoms": "Hf6–F8", "group": "F", "length_ang": 2.0, "bond_order": 0.65, "charge": -0.6, "hydrogen_bonds_accepted": 0, "angle_from_the_leaving_atom": 85}, {"atoms": "Hf6–F9", "group": "F", "length_ang": 2.053, "bond_order": 0.53, "charge": -0.6, "hydrogen_bonds_accepted": 1, "angle_from_the_leaving_atom": 68}, {"atoms": "Hf6–F10", "group": "F", "length_ang": 2.029, "bond_order": 0.58, "charge": -0.59, "hydrogen_bonds_accepted": 1, "angle_from_the_leaving_atom": 85}, {"atoms": "Hf6–F11", "group": "F", "length_ang": 2.029, "bond_order": 0.58, "charge": -0.57, "hydrogen_bonds_accepted": 1, "angle_from_the_leaving_atom": 64}, {"atoms": "Hf6–O12", "group": "OH₂", "length_ang": 2.309, "bond_order": 0.34, "charge": -0.69, "hydrogen_bonds_accepted": 0, "angle_from_the_leaving_atom": 139}]}, {"point": "the products' complex", "molecules": "HfH₂OF₅⁻ + SiH₄O₄ + 2 H₂O", "free_energy_at_25_C_kJ_per_mol": {"ωB97M-V": -134.2, "PBE0-D3(BJ)": -119.6, "r²SCAN-D4": -138.8, "LC-ωPBE-D3(BJ)": -123.8, "ωB97M-V in C-PCM": -176.9}, "energy_without_thermal_terms_by_ωB97M-V_kJ_per_mol": -224.8, "centre": "Hf6", "centre's_charge": 1.89, "centre's_neighbours": [{"atoms": "Hf6–O5", "group": "OH(Si), which leaves", "length_ang": 4.105, "bond_order": 0, "charge": -0.9, "hydrogen_bonds_accepted": 1}, {"atoms": "Hf6–F7", "group": "F", "length_ang": 1.998, "bond_order": 0.65, "charge": -0.6, "hydrogen_bonds_accepted": 0}, {"atoms": "Hf6–F8", "group": "F", "length_ang": 1.98, "bond_order": 0.7, "charge": -0.57, "hydrogen_bonds_accepted": 0}, {"atoms": "Hf6–F9", "group": "F", "length_ang": 2.026, "bond_order": 0.59, "charge": -0.59, "hydrogen_bonds_accepted": 1}, {"atoms": "Hf6–F10", "group": "F", "length_ang": 2.037, "bond_order": 0.56, "charge": -0.58, "hydrogen_bonds_accepted": 1}, {"atoms": "Hf6–F11", "group": "F", "length_ang": 2.024, "bond_order": 0.59, "charge": -0.58, "hydrogen_bonds_accepted": 1}, {"atoms": "Hf6–O12", "group": "OH₂", "length_ang": 2.265, "bond_order": 0.35, "charge": -0.71, "hydrogen_bonds_accepted": 0}]}], "barrier": {"at_25_C_kJ_per_mol": {"ωB97M-V": 37.7, "PBE0-D3(BJ)": 47.4, "r²SCAN-D4": 40.3, "LC-ωPBE-D3(BJ)": 44.6, "ωB97M-V in C-PCM": 40.4}, "range_over_the_methods_kJ_per_mol": 9.7, "that_range_as_percent_of_ωB97M-V's_barrier": 26, "by_ωB97M-V_it_runs": "from the reactants' complex to saddle 1", "its_parts_by_ωB97M-V_kJ_per_mol": {"energy_in_a_vacuum": 117.2, "the_continuum": -82.2, "zero_point_energy": -0.2, "thermal_enthalpy": -2.6, "minus_T_times_entropy": 5.5}, "the_same_rise_by_the_structures'_B3LYP-D4_kJ_per_mol": 43.9}, "rates": [{"celsius": 25, "barrier_by_ωB97M-V_kJ_per_mol": 37.7, "log10_of_the_rate_per_second_with_1_mol_per_L_of_etchant": {"ωB97M-V": 6.2, "PBE0-D3(BJ)": 4.5, "r²SCAN-D4": 5.7, "LC-ωPBE-D3(BJ)": 5.0, "ωB97M-V in C-PCM": 5.7}}, {"celsius": 80, "barrier_by_ωB97M-V_kJ_per_mol": 38.5, "log10_of_the_rate_per_second_with_1_mol_per_L_of_etchant": {"ωB97M-V": 7.2, "PBE0-D3(BJ)": 5.8, "r²SCAN-D4": 6.9, "LC-ωPBE-D3(BJ)": 6.3, "ωB97M-V in C-PCM": 6.9}}], "another_path": {"mechanism": "binding first: the metal takes a new group, beside its waters or in place of one, and the bond breaks afterwards", "points": ["the reactants' complex", "saddle 1", "intermediate 1", {"point": "saddle 5", "what": "Between the two ends of its descents, Hf6–F10 forms and H22 moves from F10 to O5.", "unstable_mode_per_cm": "255i", "that_mode_mostly_changes": ["O5–H22", "F10–H22"], "free_energy_at_25_C_kJ_per_mol": {"ωB97M-V": -70.2, "PBE0-D3(BJ)": -54.3, "r²SCAN-D4": -79.2, "LC-ωPBE-D3(BJ)": -58.7, "ωB97M-V in C-PCM": -120.8}, "energy_without_thermal_terms_by_ωB97M-V_kJ_per_mol": -155.6, "centre": "Hf6", "centre's_charge": 1.86, "centre's_neighbours": [{"atoms": "Hf6–O5", "group": "O(Si), which leaves", "length_ang": 2.213, "bond_order": 0.4, "charge": -0.95, "hydrogen_bonds_accepted": 1}, {"atoms": "Hf6–F7", "group": "F", "length_ang": 1.994, "bond_order": 0.68, "charge": -0.58, "hydrogen_bonds_accepted": 0, "angle_from_the_leaving_atom": 149}, {"atoms": "Hf6–F8", "group": "F", "length_ang": 2.022, "bond_order": 0.59, "charge": -0.58, "hydrogen_bonds_accepted": 1, "angle_from_the_leaving_atom": 92}, {"atoms": "Hf6–F9", "group": "F", "length_ang": 2.032, "bond_order": 0.58, "charge": -0.59, "hydrogen_bonds_accepted": 1, "angle_from_the_leaving_atom": 82}, {"atoms": "Hf6–F10", "group": "FH", "length_ang": 2.539, "bond_order": 0.18, "charge": -0.59, "hydrogen_bonds_accepted": 0, "angle_from_the_leaving_atom": 56}, {"atoms": "Hf6–F11", "group": "F", "length_ang": 1.986, "bond_order": 0.69, "charge": -0.58, "hydrogen_bonds_accepted": 0, "angle_from_the_leaving_atom": 124}, {"atoms": "Hf6–O12", "group": "OH₂", "length_ang": 2.283, "bond_order": 0.34, "charge": -0.71, "hydrogen_bonds_accepted": 0, "angle_from_the_leaving_atom": 75}], "other_changing_bonds": [{"atoms": "O5–H22", "length_ang": 1.221, "bond_order": 0.38}, {"atoms": "F10–H22", "length_ang": 1.118, "bond_order": 0.41}]}, "intermediate 3", "saddle 4", "the products' complex"], "barrier_at_25_C_kJ_per_mol": {"ωB97M-V": 38.1, "PBE0-D3(BJ)": 44.4, "r²SCAN-D4": 38.4, "LC-ωPBE-D3(BJ)": 41.5, "ωB97M-V in C-PCM": 39.7}}, "other_minima": [{"point": "intermediate 4", "what": "an intermediate with the bond whole, and a new group other than water on the metal", "molecules": "HfSiH₆O₅F₄ + F⁻ + 2 H₂O", "free_energy_at_25_C_kJ_per_mol": {"ωB97M-V": -97.3, "PBE0-D3(BJ)": -87.8, "r²SCAN-D4": -108.3, "LC-ωPBE-D3(BJ)": -90.0, "ωB97M-V in C-PCM": -142.3}, "energy_without_thermal_terms_by_ωB97M-V_kJ_per_mol": -184.2, "centre": "Hf6", "centre's_charge": 1.9, "centre's_neighbours": [{"atoms": "Hf6–O5", "group": "OH(Si), which leaves", "length_ang": 2.264, "bond_order": 0.36, "charge": -0.87, "hydrogen_bonds_accepted": 0}, {"atoms": "Hf6–F7", "group": "F", "length_ang": 1.98, "bond_order": 0.7, "charge": -0.57, "hydrogen_bonds_accepted": 0, "angle_from_the_leaving_atom": 94}, {"atoms": "Hf6–F8", "group": "F", "length_ang": 2.027, "bond_order": 0.58, "charge": -0.58, "hydrogen_bonds_accepted": 1, "angle_from_the_leaving_atom": 82}, {"atoms": "Hf6–F9", "group": "F", "length_ang": 1.97, "bond_order": 0.73, "charge": -0.56, "hydrogen_bonds_accepted": 0, "angle_from_the_leaving_atom": 169}, {"atoms": "Hf6–F10", "group": "F", "length_ang": 2.005, "bond_order": 0.63, "charge": -0.59, "hydrogen_bonds_accepted": 1, "angle_from_the_leaving_atom": 85}, {"atoms": "Hf6–O12", "group": "OH₂", "length_ang": 2.208, "bond_order": 0.41, "charge": -0.73, "hydrogen_bonds_accepted": 0, "angle_from_the_leaving_atom": 82}]}], "net_reaction": {"about": "That bond's reaction with the neutral reagent, between separate molecules in the continuum with no explicit water, each at 1 mol/L but for water, which is pure. Against eight measured equilibria, ωB97M-V's net reactions are 28 kJ/mol (109%) too favourable for the four in which HF replaces a borate's OH, and 6 (47%) off on average for the rest. Against the NBS tables (Wagman et al., J. Phys. Chem. Ref. Data 11, Suppl. 2, 1982), ωB97M-V in SMD hydrates a lone HF 14 kJ/mol (43%) too weakly, and a water 4 kJ/mol (16%) too strongly, which by itself makes the side with HF too high.", "smiles": "F + O[Si](O)(O)[O][Hf]([F])([F])[F] >> O[Si](O)(O)O + [F][Hf]([F])([F])[F]", "free_energy_at_25_C_kJ_per_mol": {"ωB97M-V": -36.7, "PBE0-D3(BJ)": -35.3, "r²SCAN-D4": -41.2, "LC-ωPBE-D3(BJ)": -37.6, "CCSD(T)": -33.5, "ωB97M-V in C-PCM": -28.5}, "energy_without_thermal_terms_by_ωB97M-V_kJ_per_mol": -25.7}, "other_saddles_or_held_points": {"about": "These are the structures' own B3LYP-D4 energies, with no thermal terms, above the reactants' complex. None is on the paths above.", "list": [{"between": ["intermediate 4", "intermediate 1"], "is_a_saddle": true, "energy_kJ_per_mol": -2.7, "changing_bonds_ang": ["O–H 1.20", "O–H 1.22"]}, {"between": ["the products' complex", "intermediate 4"], "is_a_saddle": true, "energy_kJ_per_mol": 32.2, "changing_bonds_ang": ["O–Hf 2.98"]}, {"between": ["intermediate 4", "intermediate 3"], "is_a_saddle": true, "energy_kJ_per_mol": 37.5, "changing_bonds_ang": ["Hf–F 2.83"]}]}, "starts_in_the_search": 9652, "series": ["MF₃–OSi(OH)₃, in which what changes is the element M", "HfF₃–OSi(OH)₃ with each etchant"], "structures_ang": {"the separate cluster": ["O -1.074 1.749 0.875", "Si 0.309 0.904 0.646", "O 1.384 1.910 -0.067", "O 1.001 0.408 2.047", "O -0.088 -0.357 -0.285", "Hf -0.691 -1.782 -1.468", "F -2.541 -2.209 -1.040", "F -0.577 -1.147 -3.302", "F 0.456 -3.336 -1.223", "H -1.050 2.538 1.436", "H 2.301 1.616 -0.176", "H 0.572 -0.295 2.557"], "the reactants' complex": ["O -2.565 0.311 0.472", "Si -1.518 -0.651 1.281", "O -0.737 0.173 2.487", "O -2.412 -1.795 2.053", "O -0.373 -1.246 0.331", "Hf 0.975 -1.773 -1.079", "F 1.884 -3.212 -0.055", "F 2.362 -1.725 -2.533", "F -0.199 -3.051 -2.051", "F -1.305 1.787 -1.306", "F 0.106 3.281 -0.217", "O 0.114 -0.087 -2.288", "O 2.324 -0.271 -0.119", "O 1.431 1.571 1.473", "H -2.163 0.904 -0.212", "H -1.273 0.655 3.135", "H -3.052 -2.303 1.534", "H -0.530 2.628 -0.709", "H -0.449 0.658 -1.915", "H 0.586 0.259 -3.061", "H 1.990 0.464 0.502", "H 3.122 0.054 -0.562", "H 1.001 2.248 0.907", "H 0.682 1.123 1.930"], "saddle 1": ["O -0.377 1.469 1.820", "Si 0.331 -0.026 1.988", "O -0.638 -1.059 2.798", "O 1.633 0.112 2.987", "O 0.688 -0.509 0.507", "Hf 0.903 -1.065 -1.430", "F 2.884 -1.009 -1.546", "F 0.636 -1.547 -3.363", "F 1.047 -2.990 -0.960", "F -1.726 -2.207 -0.901", "F -2.213 -2.547 1.305", "O 1.406 1.129 -1.932", "O -1.058 0.033 -1.835", "O -0.599 2.425 -0.698", "H -0.661 1.942 2.617", "H -1.255 -1.618 2.262", "H 2.287 0.796 2.783", "H -1.974 -2.388 0.233", "H 0.806 1.798 -1.511", "H 2.318 1.400 -1.742", "H -1.721 -0.584 -1.449", "H -1.148 0.918 -1.402", "H -0.560 2.229 0.271", "H -1.008 3.297 -0.802"], "intermediate 1": ["O -1.659 1.137 -1.499", "Si -1.392 1.457 0.081", "O -2.240 0.404 1.055", "O -2.005 2.975 0.243", "O 0.133 1.301 0.530", "Hf 2.088 0.868 0.920", "F 3.987 0.182 0.904", "F 2.717 2.566 0.047", "F 2.175 1.671 2.741", "F 1.530 -0.938 1.735", "F -0.991 -3.015 -0.629", "O 2.057 -0.139 -1.107", "O -0.896 -1.920 1.471", "O -0.178 -1.037 -2.220", "H -1.180 0.351 -1.858", "H -3.196 0.325 0.921", "H -1.999 3.375 1.125", "H -0.946 -2.528 0.326", "H 2.792 -0.712 -1.373", "H 1.228 -0.490 -1.546", "H 0.030 -1.591 1.607", "H -1.448 -1.100 1.388", "H -0.496 -1.826 -1.716", "H -0.111 -1.314 -3.147"], "saddle 2": ["O 0.877 1.859 0.855", "Si 1.549 0.364 0.957", "O 2.352 0.307 2.390", "O 2.708 0.163 -0.215", "O 0.488 -0.809 0.735", "Hf -1.340 -1.691 0.466", "F -0.709 -3.538 0.047", "F -1.941 -0.258 -0.882", "F -1.386 -2.254 2.397", "F -0.108 -1.910 -1.978", "F -3.248 -2.345 0.269", "O -2.215 0.113 1.696", "O 1.197 0.046 -2.553", "O -0.547 1.880 -1.498", "H 0.328 2.016 0.050", "H 1.861 0.516 3.199", "H 3.450 0.787 -0.232", "H -1.199 1.161 -1.307", "H 0.610 0.817 -2.360", "H -2.079 0.998 1.321", "H 1.885 0.087 -1.848", "H 0.432 -1.079 -2.232", "H -1.042 2.608 -1.901", "H -1.925 0.162 2.621"], "intermediate 2": ["O 2.037 0.822 1.012", "Si 1.474 1.212 -0.476", "O 1.748 -0.031 -1.556", "O 2.405 2.445 -1.034", "O -0.096 1.475 -0.503", "Hf -2.151 1.440 -0.330", "F -2.382 2.343 -2.118", "F -2.188 3.198 0.643", "F -4.162 1.263 -0.154", "F -2.172 -0.416 -1.284", "F -1.976 0.429 1.459", "O 0.201 -2.974 0.674", "O -0.124 -1.849 -1.563", "O 0.220 -0.782 2.263", "H 1.443 0.244 1.553", "H 2.651 -0.367 -1.661", "H 2.495 3.237 -0.483", "H -0.634 -0.328 2.046", "H 0.014 -2.346 -0.653", "H 1.061 -3.419 0.724", "H 0.633 -1.180 -1.632", "H -0.975 -1.301 -1.477", "H 0.233 -0.890 3.226", "H 0.247 -2.224 1.325"], "saddle 3": ["O 2.873 0.547 -1.581", "Si 1.930 1.299 -0.473", "O 2.871 1.420 0.851", "O 1.460 2.798 -0.942", "O 0.572 0.397 -0.235", "Hf -1.004 -0.098 -1.754", "F -0.979 -2.021 -1.124", "F -0.836 1.879 -2.193", "F 0.621 -0.433 -2.921", "F -2.416 0.337 -0.372", "F -2.290 -0.437 -3.225", "O -2.322 0.222 2.326", "O -0.032 -3.147 1.137", "O 0.196 -0.604 1.939", "H 2.355 0.076 -2.262", "H -2.470 0.346 1.362", "H 0.618 2.799 -1.442", "H -0.719 -0.300 2.198", "H -0.427 -2.867 0.281", "H 0.401 -0.082 0.809", "H 2.605 2.015 1.568", "H -0.721 -3.667 1.578", "H 0.118 -1.583 1.763", "H -2.403 1.107 2.714"], "intermediate 3": ["O -0.610 2.060 0.907", "Si -0.181 1.875 -0.647", "O 1.230 2.570 -1.066", "O -1.408 2.556 -1.479", "O -0.019 0.247 -0.974", "Hf 1.697 -1.226 -1.335", "F 3.248 -2.425 -1.581", "F 1.805 -1.342 0.700", "F 2.823 0.466 -1.231", "F 0.275 -2.645 -1.306", "F 1.417 -0.937 -3.293", "O -2.021 -1.235 -0.474", "O 0.340 0.060 2.443", "O -2.155 -1.098 2.225", "H -0.242 1.400 1.551", "H 1.995 1.956 -1.146", "H -1.292 2.715 -2.428", "H -2.125 -1.224 0.516", "H -1.282 -0.678 2.413", "H -0.873 -0.313 -0.774", "H 0.816 0.210 3.274", "H 0.942 -0.471 1.869", "H -2.814 -0.448 2.515", "H -1.566 -2.073 -0.676"], "saddle 4": ["O -2.368 0.672 2.986", "Si -1.194 0.900 1.867", "O -1.496 2.254 1.009", "O 0.168 0.928 2.746", "O -1.141 -0.292 0.718", "Hf -0.170 -0.319 -1.911", "F 0.773 -1.305 -3.368", "F -1.973 -1.035 -2.394", "F -1.095 1.455 -1.452", "F 1.515 0.483 -1.113", "F 0.186 -1.991 -0.818", "O -0.011 1.094 -3.731", "O 2.352 0.129 1.465", "O 1.737 -2.572 1.335", "H -3.290 0.780 2.710", "H -1.373 2.133 0.036", "H 1.022 0.673 2.286", "H -0.876 -1.185 0.987", "H -0.094 2.053 -3.601", "H 0.669 0.948 -4.408", "H 2.142 0.336 0.529", "H 2.223 -0.849 1.512", "H 1.147 -2.849 2.052", "H 1.149 -2.442 0.559"], "the products' complex": ["O 0.553 0.106 2.380", "Si -1.020 0.302 1.988", "O -1.664 1.010 3.316", "O -1.834 -1.073 1.699", "O -1.146 1.236 0.636", "Hf 1.644 -0.407 -1.888", "F 1.250 -0.440 -3.847", "F 3.565 -0.790 -2.179", "F 1.058 -2.335 -1.679", "F 1.878 -0.348 0.135", "F 1.801 1.611 -1.870", "O -0.562 0.049 -1.657", "O 0.661 3.103 0.102", "O -1.279 -2.751 -0.321", "H 1.147 -0.073 1.613", "H -2.625 1.121 3.362", "H -1.590 -1.667 0.939", "H -1.321 -3.675 -0.031", "H -1.204 -0.654 -1.845", "H -0.858 0.490 -0.809", "H 1.148 2.624 -0.604", "H -0.498 1.992 0.524", "H 1.309 3.230 0.813", "H -0.413 -2.660 -0.776"], "saddle 5": ["O -1.999 -2.057 0.693", "Si -0.847 -1.878 -0.463", "O -1.305 -2.646 -1.839", "O 0.546 -2.612 -0.054", "O -0.627 -0.275 -0.698", "Hf -1.154 1.653 0.252", "F -1.216 2.806 1.877", "F 0.590 2.490 -0.339", "F -2.727 0.560 0.931", "F -1.137 1.283 -2.260", "F -2.395 2.979 -0.554", "O 0.091 0.555 1.818", "O 2.234 -0.754 0.951", "O 2.786 1.023 -0.984", "H -2.433 -1.214 0.944", "H -2.222 -2.543 -2.133", "H 1.242 -2.035 0.349", "H 2.664 0.656 -1.873", "H 2.545 -0.151 0.221", "H 0.934 0.076 1.573", "H 2.997 -0.918 1.527", "H -0.838 0.346 -1.727", "H 2.000 1.593 -0.835", "H 0.271 1.063 2.624"], "intermediate 4": ["O 1.376 -1.849 -2.080", "Si 0.801 -1.822 -0.555", "O 1.882 -1.450 0.587", "O 0.253 -3.305 -0.153", "O -0.427 -0.682 -0.536", "Hf -1.018 1.142 -1.740", "F -2.319 0.155 -2.860", "F 0.494 0.512 -2.935", "F -1.236 2.886 -2.630", "F -2.399 1.429 -0.316", "F 1.890 1.006 1.251", "O 0.489 2.106 -0.445", "O 0.165 0.635 3.190", "O -1.715 -0.488 1.632", "H 1.212 -1.033 -2.601", "H 1.948 -0.482 0.859", "H -0.279 -3.794 -0.799", "H -2.284 0.249 1.349", "H 0.672 3.057 -0.457", "H 1.087 1.659 0.271", "H 0.870 0.789 2.505", "H -0.952 -0.652 0.369", "H 0.556 0.013 3.823", "H -1.063 -0.083 2.271"]}, "run_times": ["search by a learned potential (OrbMol-v2) plus a model of solvation (24 atoms): 451 s on 32 vCPUs (AMD EPYC).", "convergence of saddles, with the descents to their ends, by B3LYP-D4 in C-PCM water, in PySCF, 15 runs (24 atoms): 393 to 1,273 s each on 8 vCPUs (AMD EPYC, Intel Xeon).", "relaxation of the lowest candidates by B3LYP-D4 in C-PCM water, in PySCF, 7 runs (12 to 24 atoms): 357 to 825 s each on 8 vCPUs (AMD EPYC).", "search by a learned potential (OrbMol-v2) plus a model of solvation, 5 runs (12 to 24 atoms): 99 to 1,802 s each on 16 vCPUs (AMD EPYC, Intel Xeon).", "vibrations by B3LYP-D4 in C-PCM water, in PySCF, 14 runs (12 to 24 atoms): 134 to 1,471 s each on 16 vCPUs (AMD EPYC, Intel Xeon).", "def2-TZVPD single points in PySCF, in four functionals in SMD water, and in ωB97M-V also in C-PCM and a vacuum, 18 runs (24 atoms): 541 to 866 s each on 8 vCPUs (AMD EPYC, Intel Xeon).", "relaxation of the lowest candidates by B3LYP-D4 in C-PCM water, in PySCF, 7 runs (2 to 12 atoms): 12 to 130 s each on 4 vCPUs (AMD EPYC, Intel Xeon).", "vibrations by B3LYP-D4 in C-PCM water, in PySCF, 6 runs (2 to 12 atoms): 7 to 189 s each on 4 vCPUs (AMD EPYC, Intel Xeon).", "def2-TZVPD single points in PySCF, in four functionals in SMD water, and in ωB97M-V also in C-PCM and a vacuum, 6 runs (2 to 12 atoms): 11 to 401 s each on 4 vCPUs (AMD EPYC, Intel Xeon).", "search by a learned potential (OrbMol-v2) plus a model of solvation, 3 runs (2 to 9 atoms): 11 to 208 s each on 4 vCPUs (AMD EPYC)."]}